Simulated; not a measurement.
{"formula": "ZnS2O6·6H2O", "space_group": "P-1", "property": "orbital make-up of the electronic states", "method": {"name": "r²SCAN+rVV10, with Löwdin's projections of the states", "program": "our DFT code", "known_error": "In our tests on 61 crystals, our DFT code and VASP agreed within 0.05 eV on a centre and 1 point on a share nine times in ten, but another choice of orbitals often changes a share by 10 to 60% of itself, and typically moves a centre by 0.1 eV, or by 0.3 for an early metal's d and 0.7 for a metal's p."}, "notes": ["Our DFT code projects the states on free atoms' orbitals, made orthogonal by Löwdin's method, and our own script averages over energy, so counts and shares are approximate.", "A shell's centre is the mean energy of the middle 80% of its filled states, over all its element's atoms, and its marks are the means around their 10% and 90% points. Its count includes its share of the bonds, so a formally empty shell has one too.", "In our tests against measurement (in arXiv:1505.05245 and arXiv:2007.11150), r²SCAN put the d states of Zn and Cd 1.6 to 3.2 eV too high.", "Energies are from the valence-band top, and states are counted down to −12 eV, or −17 for Zn 3d. A shell may have gaps between its marks, so its centre is a mean and needn't be a level. Weight in a distant band can pull a mark far out, and the centre too.", "The shares of the highest filled and the lowest empty state are means over any states that are degenerate with them. Those within 0.3 eV can differ, since a flatter band nearby can outweigh that state.", "The remaining notes are on the crystal's structure and ground state.", "In a crystal of molecules, the gap in r²SCAN+rVV10 was typically 35 to 45% narrower than by G₀W₀ in our tests."], "caution": "Some of these results are doubtful; see the notes after them.", "structure": {"cell": {"a": 6.299, "b": 6.761, "c": 6.663, "alpha": 101.69, "beta": 94.69, "gamma": 95.03}, "sites": [["Zn", "1a", 0, 0, 0], ["H", "2i", 0.193, 0.0797, 0.3963], ["H", "2i", 0.075, 0.4121, 0.1733], ["H", "2i", 0.1709, 0.6652, 0.8416], ["H", "2i", 0.1919, 0.8467, 0.301], ["H", "2i", 0.2977, 0.1402, 0.8044], ["H", "2i", 0.4017, 0.1561, 0.0277], ["S", "2i", 0.4943, 0.4539, 0.6453], ["O", "2i", 0.0354, 0.6956, 0.8952], ["O", "2i", 0.1229, 0.9679, 0.2899], ["O", "2i", 0.292, 0.6022, 0.3065], ["O", "2i", 0.3031, 0.0696, 0.9183], ["O", "2i", 0.3248, 0.285, 0.6048], ["O", "2i", 0.4421, 0.6334, 0.7871]], "relaxed_in": "r²SCAN+rVV10", "starting_structure": "a measured one from the Crystallography Open Database"}, "values": {"filled_shells": {"Zn 3d": {"electrons_per_atom": 10.0, "centre_eV": -2.87, "lower_mark_eV": -4.7, "upper_mark_eV": -0.6}, "H 1s": {"electrons_per_atom": 0.3, "centre_eV": -6.7, "lower_mark_eV": -7.7, "upper_mark_eV": -3.9}, "S 3p": {"electrons_per_atom": 1.8, "centre_eV": -6.46, "lower_mark_eV": -11.0, "upper_mark_eV": -3.0}, "O 2p": {"electrons_per_atom": 5.0, "centre_eV": -3.17, "lower_mark_eV": -7.0, "upper_mark_eV": -0.5}}, "shares_within_0.3_eV_of_the_valence_band_top_percent": {"O 2p": 72, "Zn 3d": 22, "S 3p": 1, "the rest": 4}, "shares_within_0.3_eV_of_the_conduction_band_bottom_percent": {"H 1s": 30, "O 2p": 13, "S 3p": 9, "the rest": 47}, "shares_of_the_highest_filled_state_percent": {"O 2p": 71, "Zn 3d": 25, "the rest": 3}, "shares_of_the_lowest_empty_state_percent": {"H 1s": 35, "O 2p": 10, "S 3p": 8, "the rest": 48}}, "ground_state": {"method": "r²SCAN+rVV10", "program": "our DFT code", "energy_above_hull_meV_per_atom": 34, "magnetic_order": "none"}, "notes_on_the_results": {"notes": ["What a shell has below the lowest energy that is counted, as in the 2s bands of N, O and F, is left out, so its count can be short. That limit may run through a band here, so the marks and centres of S 3p may depend on it.", "The rest of the states lies in shells that aren't named, such as most elements' outer s, or in no orbital, as between the atoms. At the conduction-band bottom it is so large that the named shells are a poor description. Most metals' empty p shells aren't projected on, so their neighbours' counts and shares take in part of that weight."]}, "run_times": {"this_property": ["Our DFT code, r²SCAN+rVV10 single point with density of states (27 atoms, 4×4×4 k-mesh, 9×9×9 k-mesh for the density of states): 42 s on 16 vCPUs (AMD EPYC)."]}}